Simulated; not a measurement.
{"formula": "GaAl3Sb4", "space_group": "P-43m", "property": "band gap under pressure", "method": {"name": "r²SCAN+rVV10, from cells of slightly less and more volume with the shape and atoms relaxed, at 0 K", "program": "dft", "known_error": "In our tests of r²SCAN on nine mostly stiff crystals without moments, the gap's dE/d ln V was on average 1.0 eV from the measured one and its dE/dP 7 meV per GPa, though a soft crystal's error per GPa can be many times that."}, "notes": ["The slopes leave out spin–orbit coupling, which can change them.", "The remaining notes are on the crystal's structure and ground state.", "Without spin–orbit coupling, a narrow gap in r²SCAN+rVV10 of a compound of Sb, Te, Hg or Tl can be too wide as well as too narrow.", "With spin–orbit coupling a gap in r²SCAN+rVV10 is usually too narrow, so it needn't be nearer the real one than the gap without."], "caution": "Some of these results are doubtful; see the notes after them.", "structure": {"cell": {"a": 6.146}, "sites": [["Ga", "1a", 0, 0, 0], ["Al", "3c", 0, 0.5, 0.5], ["Sb", "4e", 0.2494, 0.2494, 0.2494]], "relaxed_in": "r²SCAN+rVV10", "starting_structure": "an ordered model of a disordered alloy, made by putting other elements into a structure from the Materials Project or the Crystallography Open Database and relaxing it with the learned potential PET-OMat"}, "values": {"gap_slope_with_pressure_meV_per_GPa": 42.9, "gap_slope_with_log_volume_eV": -2.44, "least_direct_gap_slope_with_log_volume_eV": null, "hydrostatic_bulk_modulus_GPa": 57.0}, "ground_state": {"method": "r²SCAN+rVV10", "program": "dft", "energy_above_hull_meV_per_atom": 2, "band_gap_eV": 0.77, "band_gap_with_spin_orbit_eV": 0.56, "magnetic_order": "none"}, "notes_on_the_results": {"notes": ["With 2% less and more volume (steps of 0.02 in ln V), and the shape and atoms relaxed, the pressure changes by +1.19 and −1.09 GPa, which is a bulk modulus of 57.0 GPa.", "The r²SCAN+rVV10 gap changes by +49 meV when squeezed and by −49 meV when stretched, so dE/d ln V is −2.44 eV and dE/dP is 42.9 meV per GPa.", "The least direct gap changes by +13 meV when squeezed and by −24 meV when stretched. Those make no single slope. The squeezed side alone gives a dE/d ln V of −0.64 eV and the stretched side −1.20, and neither counts as a result."]}, "run_times": {"this_property": ["r²SCAN+rVV10 relaxation in a fixed cell, 3 runs (8 atoms, 256 k-points): from 5 s (1 step) to 8 s (2 steps) on 16 vCPUs (AMD EPYC), summing to 21 s.", "r²SCAN+rVV10 single point with band energies, 3 runs (8 atoms, 5×5×5 k-mesh, bands at 26 k-points): 8 to 12 s each on 4 vCPUs (AMD EPYC), summing to 28 s.", "Together these used 7.5 vCPU-minutes."]}}